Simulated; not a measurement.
{"formula": "Ti3SiN", "space_group": "Cmcm", "property": "dilute substitutional solute", "of": {"solute": "Sn"}, "method": {"name": "r²SCAN supercell, relaxed in a fixed cell and corrected for its strain", "program": "dft", "known_error": "In pure non-magnetic metals, plain r²SCAN missed 22 measured heats of solution by 0.13 eV on average and up to 0.5, 32 changes of volume by 0.6 Å³ and up to 3.8, with transition metals' the worst, and 18 bindings with a vacancy by 0.07 eV and up to 0.2, and all three heats at saturation were 0.3 to 0.7 eV too high; no compound was checked."}, "notes": ["One atom of Sn took the place of one of Si or Ti or N in a supercell of 60 atoms that repeats every 9.4 Å, and the atoms were relaxed in the fixed cell. Each of four unlike sites was calculated.", "An element's sites are numbered in the order in which the structure lists them."], "values": {"replaces": "Si", "heat_of_solution_from_its_element_eV": -0.39, "chemical_potential_of_the_replaced_atom_for_that_heat_from_its_element_eV": -2.0, "heat_of_solution_at_saturation_eV": 0.53, "change_of_volume_Å3_per_solute_atom": 8.5}, "structure": {"cell": {"a": 3.123, "b": 10.369, "c": 8.037}, "sites": [["Ti", "4c", 0, 0.0503, 0.25], ["Ti", "8f", 0, 0.37, 0.0483], ["Si", "4c", 0, 0.7458, 0.25], ["N", "4a", 0, 0, 0]], "relaxed_in": "r²SCAN", "starting_structure": "a calculated one, made by putting other elements into a structure from the Materials Project or the Crystallography Open Database and relaxing it with the learned potential PET-OMat"}, "ground_state": {"method": "r²SCAN", "program": "dft", "energy_above_hull_meV_per_atom": 0, "magnetic_order": "none"}, "notes_on_the_results": {"notes": ["Its heat of solution on Si is −0.39 eV, counted from grey Sn (space group Fd-3m), so dissolving it gives off heat. That is for the growth of the host that favours the solute most, with a chemical potential, counted from the element at 0 K, of −2.00 eV for Si, in equilibrium with solid Ti₂N from the Materials Project and solid Ti₅Si₃ from the Materials Project. The heat would be 3.32 eV on Ti1, 3.58 eV on Ti2 and 5.12 eV on N, in the growth that favours each. So those differences needn't be site preferences. The Sn prefers the site of Si to that of Ti1 by 4.46 eV where the host is grown poorest in Si or N, and the site of Si to that of Ti1 by 2.57 eV where it is poorest in Ti. At saturation the heat on Si is 0.53 eV, with chemical potentials, counted from the elements at 0 K, of −0.11 eV for Sn and −1.19 eV for Si, in equilibrium with solid Ti₃SnN from OQMD. That heat depends on how stable solid Ti₃SnN really is, for which only a predicted structure was used. The higher the heat at saturation, the less dissolves. r²SCAN puts grey tin about 0.1 eV too low beside the metal, which raises a heat that is counted from it.", "With the Sn on Si, relaxing moves the nearest atoms: 8 Ti by 0.10 Å outwards on average. The Sn stays on the site, and as nearest neighbours has 9 Ti at 2.69 to 3.19 Å and 2 Si at 3.11 Å. By the cell's stress and the host's bulk modulus, each atom of Sn would swell the crystal by 8.5 Å³, or 65% of a mean atom's volume. For the fixed cell's strain, 0.04 eV has been taken off its energy there. For a large misfit, larger cells changed the heats by up to 0.2 eV in our three tests, and may change them by more. This state has no moments, and no run started with one on the solute.", "On Ti1 the Sn would change the volume by +6.0 Å³, and has 2 N at 2.24 Å. On Ti2 it would change the volume by +6.2 Å³, and has 2 N at 2.42 Å and 3 Si at 2.62 to 2.82 Å. On N it would change the volume by +27.1 Å³, and has 6 Ti at 2.44 Å.", "No site between the atoms was calculated. Each cell was relaxed again after the Sn had been pushed 0.3 Å off its place, so that no symmetry could hold it. That gained no more than 0.02 eV. A lower form may still have been missed. Zero-point motion and the entropy of vibrations are left out."]}, "run_times": {"this_property": ["Choice of a supercell: 4 s on 16 vCPUs (AMD EPYC).", "r²SCAN single point, 11 runs: from 11 s (10 atoms, 1,080 k-points) to 4.0 min (60 atoms, 180 k-points) on 16 vCPUs (Intel Xeon), summing to 16 min.", "r²SCAN relaxation in a fixed cell, 12 runs (60 atoms, 3×3×3 k-mesh): from 24 s (5 steps) to 1.9 min (6 steps) on 16 vCPUs, summing to 14 min.", "Together these used 8.1 vCPU-hours.", "Its runs, timed or not, include those on the perfect crystal, but not any shared ones behind its elements' energies and its competing phases."]}}